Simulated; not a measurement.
{"formula": "SrTh(PO4)2", "space_group": "C2", "property": "Bader charges", "method": {"name": "r²SCAN, with Bader's analysis of the density", "program": "our DFT code", "known_error": "In our tests on over 100 crystals, our DFT code's and VASP's mean charges of an element differed by 0.01 e in the median, and by about 0.3 e at most, in perchlorates, where our DFT code's match a calculation with all the electrons."}, "notes": ["A Bader charge is not an oxidation state: in a salt it's usually smaller, and in an alloy it also counts how the atoms share the space.", "Our own script averages the atoms' charges, and gives any maximum of the density on a bond between two like atoms of a non-metal or metalloid to those atoms.", "The values leave out spin–orbit coupling.", "The remaining notes are on the crystal's structure and ground state.", "The gap in r²SCAN is typically 20 to 30% too narrow, by our tests."], "values": {"mean_charges_e": {"Sr": 1.72, "Th": 2.93, "P": 3.86, "O": -1.55}, "mean_basin_volumes_Å3": {"Sr": 17.3, "Th": 17.3, "P": 2.8, "O": 15.6}}, "structure": {"cell": {"a": 7.742, "b": 5.134, "c": 8.313, "beta": 91.01}, "sites": [["Sr", "2a", 0, 0, 0], ["Th", "2b", 0, 0.0127, 0.5], ["P", "4c", 0.1089, 0.451, 0.2561], ["O", "4c", 0.0515, 0.2715, 0.7323], ["O", "4c", 0.0594, 0.7394, 0.2776], ["O", "4c", 0.1963, 0.4005, 0.0986], ["O", "4c", 0.2165, 0.3645, 0.4095]], "relaxed_in": "r²SCAN", "starting_structure": "a calculated one from the Open Quantum Materials Database"}, "ground_state": {"method": "r²SCAN", "program": "our DFT code", "energy_above_hull_meV_per_atom": 0, "magnetic_order": "none"}, "run_times": {"this_property": ["Our DFT code, r²SCAN single point with Bader charges (12 atoms, 256 k-points): 70 s on 4 vCPUs (Intel Xeon)."]}}